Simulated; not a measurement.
{"material": "amorphous Ge₃₀Sb₈Se₃₅Te₂₇", "nominal_atomic_percent": {"Ge": 30.0, "Sb": 8.0, "Se": 35.0, "Te": 27.0}, "how_its_cells_were_made": "A learned potential (a NEP) cooled 6 melts of about 100 atoms (starting temperature 1200 K) at 0.7 K/ps, under 0.3 GPa, and another, PET-MAD, annealed them. VASP, in r²SCAN+rVV10 without spin, then relaxed each glass's atoms and volume at 0 K. The melts were cooled under a load, which was chosen to bring six trial glasses near their measured densities. So fast a quench leaves more disorder than a real glass has, and the composition may really crystallise or unmix.", "cell": "Number 4 of 6. One cell's values scatter about the glass's.", "atoms_in_the_cell": {"Ge": 30, "Sb": 8, "Se": 35, "Te": 27}, "structure": {"method": "A learned potential's quench, last relaxed in r²SCAN+rVV10 by our DFT code.", "cubic_cell_side_angstrom": 14.681, "positions_angstrom": {"Ge": [[5.51, 12.92, 0.71], [5.5, 2.59, 10.21], [8.92, 13.22, 1.69], [7.95, 1.09, 4.81], [1.29, 7.63, 13.87], [11.54, 12.94, 9.9], [2.68, 14.57, 2.37], [4.48, 4.33, 11.58], [1.65, 12.62, 5.32], [4.59, 5.39, 0.15], [2.2, 4.09, 12.68], [13.1, 10.8, 4.47], [4.75, 14.36, 10.3], [3.3, 7.95, 10.72], [1.28, 1.16, 3.94], [14.25, 10.27, 11.28], [10.3, 5.79, 12.34], [4.57, 11.51, 12.62], [0.65, 8.78, 7.91], [2.41, 6.05, 6.88], [6.1, 8.02, 2.01], [10.9, 10.63, 7.99], [6.55, 13.53, 6.38], [13.5, 8.81, 1.75], [8.73, 8.16, 6.53], [5.48, 7.82, 5.59], [2.79, 6.29, 3.46], [0.43, 2.92, 7.08], [14.6, 1.37, 0.4], [12.27, 2.76, 4.05]], "Sb": [[4.3, 11.37, 7.86], [7.2, 7.78, 12.68], [12.09, 2.57, 12.17], [10.42, 4.03, 0.97], [11.69, 2.33, 8.25], [12.08, 12.37, 0.32], [9.7, 8.58, 1.01], [7.63, 4.66, 6.88]], "Se": [[8.84, 13.87, 5.98], [3.3, 12.64, 3.55], [0.91, 10.72, 9.41], [5.76, 11.42, 5.68], [6.06, 4.29, 13.36], [3.14, 8.09, 7.99], [3.18, 12.8, 11.1], [6.16, 0.86, 11.75], [9.78, 11.3, 9.97], [12.03, 8.88, 14.53], [2.57, 4.19, 0.34], [9.02, 6.2, 0.07], [13.26, 4.01, 6.05], [6.22, 12.97, 8.81], [7.01, 11.95, 2.31], [5.65, 0.82, 5.47], [0.44, 7.07, 1.36], [1.51, 4.54, 8.5], [4.79, 6.1, 10.11], [2.76, 13.44, 7.25], [5.72, 5.52, 2.18], [9.86, 10.18, 5.92], [3.73, 1.4, 9.09], [1.06, 13.99, 0.74], [2.31, 2.24, 5.77], [12.39, 8.49, 3.79], [14.52, 14.1, 4.76], [6.5, 12.74, 13.22], [12.35, 12.49, 7.7], [10.78, 12.12, 2.63], [8.61, 9.76, 13.67], [0.91, 6.68, 5.19], [8.99, 3.18, 5.2], [8.65, 6.9, 10.81], [0.82, 9.93, 13.35]], "Te": [[3.93, 8.82, 3.37], [11.58, 5.22, 3.28], [9.38, 3.22, 12.62], [6.76, 8.5, 8.1], [0.98, 10.08, 5.47], [5.64, 9.73, 11.0], [10.03, 6.07, 7.39], [12.19, 4.52, 10.0], [4.83, 0.72, 1.2], [3.93, 7.74, 13.88], [9.56, 13.48, 13.87], [7.73, 2.71, 8.89], [8.67, 1.05, 2.33], [12.1, 0.6, 0.14], [12.4, 8.44, 11.1], [10.36, 0.51, 10.21], [12.8, 4.47, 14.25], [14.45, 11.18, 2.1], [3.54, 11.25, 0.33], [7.8, 7.24, 4.21], [14.2, 1.09, 8.66], [0.07, 2.99, 2.55], [13.35, 12.69, 11.81], [0.9, 1.86, 12.61], [4.44, 5.23, 5.49], [0.62, 6.07, 11.86], [12.29, 8.46, 8.37]]}}, "density": {"method": "The volume that VASP's r²SCAN+rVV10 gave after the learned potential's quench.", "known_error": "It was about 4% under the measured density in 32 chalcogenide glasses and films.", "g_per_cm3": 4.91}, "thermal_conductivity": {"method": "Calculated by the harmonic theory of Allen and Feldman, in r²SCAN+rVV10 without spin, by our plane-wave PAW DFT code. That relaxed the cell's atoms again at its volume, to 0.003 eV/Å, and found its force constants by perturbation theory, at 300 eV and Γ. They were interpolated to 4×4×4 wavevectors, with the long-ranged forces of the Born charges. A mode's diffusivity sums its couplings to the others by the heat flux, and we gave that sum's delta function a Gaussian's standard deviation of 0.34 meV, which is four spacings of the lower half of the modes. The modes have Bose–Einstein statistics, and the structure is frozen at every temperature. Anharmonicity, the long free paths of sound waves, any electrons' heat and a film's interfaces are left out.", "known_error": "It usually reads low, and it failed its check on changes. For about 35 chalcogenide glasses and films at room temperature, it gave a median of about 0.75 of the measured value, and 0.6 to 1.15 for eight in ten. Most bulk selenides read about 0.7, as did Ge₂Sb₂Te₅, the best-measured film, while one laboratory's films and two Te-rich glasses mostly read high. It followed the changes among bulk Ge–Ga–Se glasses, but among like tellurides it did worse than assuming none. Other temperatures are unchecked, and many such glasses soften or crystallise below 600 K.", "at_300_k_w_per_m_k": 0.138, "along_x_y_and_z_at_300_k_w_per_m_k": [0.128, 0.145, 0.14], "by_temperature_w_per_m_k": {"100 K": 0.127, "150 K": 0.133, "200 K": 0.136, "250 K": 0.137, "300 K": 0.138, "400 K": 0.138, "500 K": 0.139, "600 K": 0.139}}, "dielectric_response": {"method": "Perturbation theory in r²SCAN+rVV10 by our DFT code, on one shifted k-point, with the ions' part from the harmonic modes at Γ. One soft mode can dominate that part in a cell.", "known_error": "These weren't checked against measurements, and defect levels in a quenched cell's gap can inflate them. In 99 chalcogenide cells the electronic constant was a median 6% above that of a method in VASP, and the static one 9%. In this cell, the program warned that the k-points may be too few for this response.", "electronic_dielectric_constant": 10.5, "static_dielectric_constant": 17.0, "mean_born_charges_e": {"Ge": 2.28, "Sb": 2.93, "Se": -1.69, "Te": -1.21}}, "run_times": ["r²SCAN+rVV10 relaxation, perturbation theory with a field and Allen–Feldman sums in our DFT code (100 atoms): 1,319 s on 16 vCPUs (AMD EPYC)."]}